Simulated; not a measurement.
{"formula": "Cu2MgSiSeS3", "space_group": "Cm", "property": "point defect", "of": {"defect": "N on Se's site"}, "method": {"name": "r²SCAN supercell at one k-point, searched from several starting structures in PBEsol, corrected for its size, and set against HSE06's band edges", "program": "VASP 6.6.1, with our DFT code for the band edges and the permittivity, and pydefect 0.10.1 for the correction", "known_error": "Twenty-four acceptors' levels were 0.26 eV from measured ones on average, and mostly too deep, and localised holes were up to 0.8 eV too deep; formation energies were 0.5 eV off for Schottky and Frenkel pairs, nearly all in halides, and a like calculation of neutral oxygen vacancies was 0.8 eV off."}, "notes": ["Charges from +1 to −1 were calculated, in a supercell of 48 atoms whose images lie 10.1 Å apart. There, at one mean-value k-point, away from Γ, VASP relaxed eight defect structures with PBEsol, and then, with r²SCAN, the best at each charge that the defect held. A relaxation stops, often at its first step in the second functional, once it is predicted to gain under 4 meV more in the first or 8 meV in the second, and that gain is counted. One that runs out of steps may have up to 50 meV left. The size correction (after Kumagai and Oba) uses a static permittivity of 8.4 to 8.6 by axis.", "N₂ is taken as no richer than at 1000 K and 1 bar, and all else is at 0 K.", "The remaining notes are on the crystal's structure and ground state.", "r²SCAN puts Cu's and Ag's filled d levels too high, so such a compound's gap is typically 0.6 to 1.1 eV too narrow, and can close."], "caution": "Some of these results are doubtful; see the notes after them.", "structure": {"cell": {"a": 7.73, "b": 7.718, "c": 6.441, "beta": 126.28}, "sites": [["Cu", "4b", 0, 0.236, 0], ["Mg", "2a", 0.4921, 0, 0.4727], ["Si", "2a", 0.9837, 0, 0.4826], ["Se", "2a", 0.3494, 0, 0.746], ["S", "2a", 0.8867, 0, 0.7336], ["S", "4b", 0.3639, 0.2769, 0.234]], "relaxed_in": "r²SCAN", "starting_structure": "a calculated one from the Open Quantum Materials Database"}, "values": {"host_band_gap_eV": 2.69, "stable_charges": [0, -1], "further_charges_may_be_stable": true, "transition_levels": [{"charges": "0/-1", "above_valence_band_eV": 0.61, "below_conduction_band_eV": 2.07, "kind": "hole localised at the defect"}], "formation_energy_with_fermi_level_at_valence_band_top_eV": {"0": 2.61, "-1": 3.23}, "formation_energy_with_fermi_level_in_mid_gap_eV": 1.88, "growth_for_these_energies": {"favours_the_defect": "most", "chemical_potentials_from_elements_at_0_K_eV": {"N": -1.58, "Se": -0.5}, "in_equilibrium_with": ["the phases into which the crystal would decompose, in its place", "elemental Cu", "solid Cu₃SiS₄ from Alexandria", "solid Cu₃SiSe₄ from OQMD", "solid Mg₂SiS₄ from the Materials Project", "solid MgS from the Materials Project", "solid Si₃N₄ from the Materials Project"]}, "unpaired_electrons": {"0": 1, "-1": 0}, "capture_of_a_carrier": {"charge_before": 0, "captures": "electron", "zero_phonon_line_eV": 2.07, "relaxation_energy_eV": 0.18, "mean_phonon_energy_meV": 53, "huang_rhys_factor": null, "classical_barrier_to_nonradiative_capture_eV": 4.95, "emission_peak_if_radiative_eV": 1.89, "emission_width_at_300_K_eV": 0.26}}, "ground_state": {"method": "r²SCAN", "program": "our DFT code", "energy_above_hull_meV_per_atom": 15, "magnetic_order": "none"}, "notes_on_the_results": {"notes": ["Aligned by the mean electrostatic potential, HSE06's valence-band top lies 0.72 eV below r²SCAN's, and its conduction-band bottom 0.07 eV above r²SCAN's, whose gap is 1.90 eV with the supercell's settings. Unless it is said below, a deep level stays put while those edges move, so its depth changes by that edge's shift.", "At the level (0/−1) the hole is localised on a pair of Cu that were 3.12 Å apart. Its energy is taken from the orbital that it empties, in the distorted cell with that orbital filled, since r²SCAN would spread it out, and moves with the valence-band top from r²SCAN to HSE06. It isn't known whether the defect can turn positive, since no starting structure put a second hole into the first one's distortion.", "At a charge of −1, it has 1 Si at 1.68 Å, 2 Cu at 2.00 Å and 1 Mg at 2.04 Å, where Se had 1 Si at 2.28 Å, 2 Cu at 2.44 Å and 1 Mg at 2.57 Å, and lies 0.3 Å off the site. At a charge of 0 the defect has the localised hole. It is shared by two Cu, which close from 3.12 to 2.89 Å and hold 35% of its orbital each.", "These energies put the crystal 15 meV per atom above its competing phases of other formulas, which is within the functional's error, so it is taken as level with them, which narrows the chemical potentials' range or fixes them.", "At a charge of 0 the defect can capture an electron from the conduction-band bottom, which frees 2.07 eV. The atoms then move, by 2.5 amu^½ Å in mass-weighted distance, and give 0.18 eV to phonons, so the emission peaks at 1.89 eV. Of that relaxation, 0.07 eV is the correction for the cell's size, mostly for the ions' polarisation beyond it. The motion and its forces are only those within the cell. By the forces that set off that motion, the phonons' mean energy is 53 meV, and so the Huang–Rhys factor is 3.4. That makes the band 0.23 eV wide at half its height in the cold, and 0.26 eV at 300 K. The two states' parabolas cross 5.0 eV up, which is the classical barrier to capture without light. Any error in HSE06's gap passes into these energies. Stiff modes rule the phonons' mean energy, and far softer ones the atoms' motion, so that Huang–Rhys factor can't be trusted. In our tests in GaN, this method's emission peaks were 0.15 to 0.9 eV too low.", "Only the nearest neighbours are listed, so longer bonds may be left out. HSE06 often makes so wide a gap too narrow, by a few tenths of an eV or, in the widest, by over 2 eV, so levels may lie further from one edge or both than is given, and one just inside the true gap may be missed. The edges' error also passes into the formation energies of charged states, and of those with a shallow or localised carrier."]}, "run_times": {"this_property": ["Our DFT code, r²SCAN single point (8 atoms, 60 k-points): 10 s on 4 vCPUs (AMD EPYC).", "Our DFT code, HSE06 single point with band energies (8 atoms, 60 k-points, bands at 3 k-points): 53 s on 16 vCPUs (AMD EPYC).", "Our DFT code, r²SCAN single point with band energies (8 atoms, 128 k-points, bands at 4 k-points): 16 s on 4 vCPUs (AMD EPYC).", "Our DFT code, r²SCAN DFPT Γ-point phonons, permittivity and Born charges with their ground state (8 atoms, 100 k-points, further k-points of its own for the field's response): 38 s on 16 vCPUs (AMD EPYC).", "pydefect, finite-size charge corrections, 12 runs: 2 to 3 s each on 4 vCPUs (AMD EPYC), summing to 29 s.", "Its runs, timed or not, include those on the perfect crystal, and any on an element, but not those behind its hull of competing phases."]}}